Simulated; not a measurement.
{"formula": "BaInCrF6", "space_group": "P3m1", "property": "phonon spectrum", "method": {"name": "harmonic phonons by finite displacements in r²SCAN+U", "program": "The DFT code for the forces and phonopy 4.13 for the interpolation, with our own scripts for the force constants and sums", "known_error": "In our tests of r²SCAN on magnetic insulators, mostly with a U, the highest optical frequency at Γ, without any longitudinal shift, was typically 1% from the measured one and at worst 35% (17 crystals), and the entropy, which lacks the spins' part, up to 22% too low (4)."}, "notes": ["The force constants are from frozen waves at 6 distinct wavevectors, on a superlattice that is at least 11 Å across.", "The LO–TO splitting is from Born charges and ε∞ found by perturbation theory with PBEsol+U, on the crystal as relaxed in PBEsol+U, with a U of 2.8 eV on Cr, so the longitudinal modes and the highest frequency are less sure than the rest.", "The optical frequencies at Γ are without the shift of the longitudinal modes.", "The sums over the modes are given whether or not the crystal survives to each temperature, and leave out anharmonicity, thermal expansion and the spins' part.", "An instability between the calculated wavevectors could be missed, as could a weak one to a uniform strain.", "The Debye temperature is that of a Debye spectrum with the same mean frequency, and can lie far from the usual one, which rests on the sound waves.", "The dispersion's lines are in the reciprocal axes of the conventional cell, and run from Γ up to the wave that doubles the primitive cell. A point with * is interpolated, which is least sure for the lowest branches, and can make a real mode imaginary. At ζ = 0 the longitudinal modes have their shift for that direction.", "The remaining notes are on the crystal's structure and ground state.", "In our tests on five chlorides and bromides, the gap in r²SCAN with a U was up to 1.5 eV too narrow. We have tested no fluoride, whose gap may be several eV too narrow.", "r²SCAN+U can choose the wrong magnetic order, or give one to a crystal that really has none."], "caution": "The crystal's structure or ground state is in some doubt; see the notes after the results.", "structure": {"cell": {"a": 5.759, "c": 4.664}, "sites": [["Ba", "1a", 0, 0, 0], ["In", "1b", "1/3", "2/3", 0.4642], ["Cr", "1c", "2/3", "1/3", 0.6825], ["F", "3d", 0.5083, 0.4917, 0.9132], ["F", "3d", 0.8323, 0.1677, 0.4713]], "relaxed_in": "r²SCAN+U (U = 1 eV on Cr)", "starting_structure": "a calculated one from the Alexandria database"}, "values": {"has_imaginary_modes": false, "highest_frequency_cm-1": 577, "optical_frequencies_at_gamma_cm-1": [57, 70, 70, 72, 90, 92, 92, 98, 98, 199, 199, 222, 230, 230, 252, 270, 295, 295, 420, 420, 506, 511, 511, 526], "highest_longitudinal_frequency_at_gamma_cm-1": 577, "frequencies_at_zone_boundary_cm-1": {"L": [40, 57, 57, 75, 87, 90, 107, 107, 115, 119, 120, 143, 166, 177, 216, 221, 239, 274, 285, 295, 327, 423, 446, 504, 506, 521, 523], "M": [42, 47, 58, 65, 66, 81, 88, 108, 113, 114, 119, 152, 190, 203, 227, 235, 238, 270, 275, 294, 304, 421, 448, 485, 509, 523, 576], "A": [57, 57, 65, 65, 73, 87, 87, 92, 95, 95, 112, 135, 178, 178, 216, 235, 235, 239, 288, 296, 296, 424, 424, 506, 506, 527, 549]}, "dispersion_cm-1": {"(ζ, 0, 0)": {"ζ = 0": [0, 0, 0, 57, 70, 72, 82, 90, 92, 93, 98, 181, 199, 203, 222, 230, 235, 252, 270, 295, 305, 420, 420, 506, 511, 526, 577], "ζ = 1/4*": [30, 32, 51, 67, 67, 83, 83, 89, 99, 103, 105, 170, 195, 204, 226, 231, 244, 257, 270, 295, 305, 421, 432, 498, 510, 524, 577], "ζ = 1/2": [42, 47, 58, 65, 66, 81, 88, 108, 113, 114, 119, 152, 190, 203, 227, 235, 238, 270, 275, 294, 304, 421, 448, 485, 509, 523, 576]}, "(ζ, ζ, 0)": {"ζ = 0": [0, 0, 0, 57, 70, 72, 82, 90, 92, 93, 98, 181, 199, 203, 222, 230, 235, 252, 270, 295, 305, 420, 420, 506, 511, 526, 577], "ζ = 1/3*": [38, 47, 67, 70, 78, 84, 101, 102, 117, 121, 121, 126, 192, 206, 228, 238, 245, 262, 271, 298, 302, 429, 434, 483, 522, 546, 548], "ζ = 1/2": [42, 47, 58, 65, 66, 81, 88, 108, 113, 114, 119, 152, 190, 203, 227, 235, 238, 270, 275, 294, 304, 421, 448, 485, 509, 523, 576]}, "(0, 0, ζ)": {"ζ = 0": [0, 0, 0, 70, 70, 71, 72, 92, 92, 98, 98, 160, 199, 199, 222, 230, 230, 253, 283, 295, 295, 420, 420, 511, 511, 525, 560], "ζ = 1/4": [34, 34, 57, 70, 70, 82, 84, 90, 90, 96, 96, 152, 189, 189, 220, 233, 233, 242, 291, 296, 296, 422, 422, 509, 509, 525, 558], "ζ = 1/2": [57, 57, 65, 65, 73, 87, 87, 92, 95, 95, 112, 135, 178, 178, 216, 235, 235, 239, 288, 296, 296, 424, 424, 506, 506, 527, 549]}}, "density_of_states": {"bin_width_cm-1": 40, "percent_of_modes": [2, 15, 23, 4, 7, 11, 7, 9, 1, 0, 6, 1, 7, 7, 1]}, "mean_frequency_cm-1": 230, "mean_frequency_by_element_cm-1": {"Ba": 84, "In": 68, "Cr": 337, "F": 263}, "debye_temperature_of_the_mean_frequency_K": 441, "widest_gap_cm-1": 93, "branch_groups": [{"branches": 14, "range_cm-1": [0, 206], "kinetic_energy_percent": {"F": 50, "In": 21, "Ba": 21}}, {"branches": 7, "range_cm-1": [214, 327], "kinetic_energy_percent": {"F": 91}}, {"branches": 2, "range_cm-1": [420, 448], "kinetic_energy_percent": {"F": 99}}, {"branches": 4, "range_cm-1": [483, 577], "kinetic_energy_percent": {"F": 65, "Cr": 35}}], "zero_point_energy_meV_per_atom": 42.8, "vibrational_free_energy_meV_per_atom": {"50 K": 42, "100 K": 38, "200 K": 20, "298 K": -7, "600 K": -132, "1000 K": -355}, "vibrational_entropy_J_per_K_mol_atoms": {"50 K": 4.3, "100 K": 11.3, "200 K": 22.7, "298 K": 30.9, "600 K": 47.1, "1000 K": 59.5}, "isochoric_heat_capacity_J_per_K_mol_atoms": {"50 K": 7.2, "100 K": 13.2, "200 K": 19.3, "298 K": 21.8, "600 K": 24.1, "1000 K": 24.6}, "isochoric_specific_heat_at_298_K_J_per_g_K": 0.47, "mean_on_site_force_constant_N_per_m": {"Ba": 69, "In": 40, "Cr": 455, "F": 101}, "rms_displacement_along_one_axis_at_298_K_Å": {"Ba": 0.115, "In": 0.145, "Cr": 0.094, "F": 0.136}, "rms_displacement_along_one_axis_at_0_K_Å": {"Ba": 0.042, "In": 0.05, "Cr": 0.042, "F": 0.07}, "rms_displacement_by_axis_at_298_K_Å": {"Ba": {"c": 0.108, "perpendicular to c": 0.118}, "In": {"c": 0.162, "perpendicular to c": 0.137}, "Cr": {"c": 0.108, "perpendicular to c": 0.087}, "F": {"c": 0.141, "perpendicular to c": 0.133}}}, "ground_state": {"method": "r²SCAN+U", "program": "dft", "energy_above_hull_meV_per_atom": 44, "magnetic_order": "ferromagnetic", "kind_of_order_is_decided_in_this_method": false}, "notes_on_the_results": {"notes": ["The zone's boundary is listed only where a wave doubles the cell. The softest mode there has 56% of its kinetic energy on In and 39% on Ba. In moves furthest.", "The forces are those of its calculated ferromagnetic order at 0 K.", "The remaining notes are on the crystal's structure and ground state.", "The magnetic order is undecided, since the lowest states are too close to rank with confidence.", "The gap depends on the order: in r²SCAN+U and on the same k-points, another state, with opposed spins and no net moment, has a gap that is 0.14 eV wider."]}, "run_times": {"this_property": ["r²SCAN+U single point (9 atoms, 144 k-points, spin-polarised): 19 s on 4 vCPUs (AMD EPYC).", "r²SCAN+U single point, 76 runs (spin-polarised): from 10 s (9 atoms, 144 k-points) to 56 s (36 atoms, 36 k-points) on 16 vCPUs (AMD EPYC), summing to 34 min.", "PBEsol+U single point, 2 runs (9 atoms, spin-polarised): 7 s (80 k-points) and 16 s (384 k-points) on 4 vCPUs (AMD EPYC).", "PBEsol+U relaxation (9 atoms, 80 k-points, spin-polarised, 6 steps): 14 s on 4 vCPUs (AMD EPYC).", "PBEsol+U single point with band energies, 3 runs (9 atoms, 384 k-points, spin-polarised): from 17 s (bands at 21 k-points) to 30 s (bands at 88 k-points) on 4 vCPUs (AMD EPYC), summing to 72 s.", "PBEsol+U DFPT permittivity and Born charges with their ground state (9 atoms, 150 k-points, further k-points of its own for the field's response, spin-polarised): 16 s on 16 vCPUs (AMD EPYC).", "phonopy, phonon spectrum and thermal properties from given force constants (9 atoms): 3 s on 4 vCPUs (AMD EPYC).", "phonopy, phonon density of states from given force constants (9 atoms): 2 s on 4 vCPUs (AMD EPYC).", "phonopy, phonon dispersion from given force constants (9 atoms): 2 s on 4 vCPUs (AMD EPYC).", "Together these used 9.2 vCPU-hours."]}}